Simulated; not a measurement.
{"formula": "EuIr3Ge7", "space_group": "R-3c", "property": "magnetic ground state among collinear orders", "method": {"name": "r²SCAN", "program": "dft", "known_error": "On compounds whose moments are Eu's in our tests, it told rightly whether a magnet has a net moment or is an antiferromagnet in 40 of 65, gave a net moment to 25 of the 51 antiferromagnets, and gave moments to all 6 that have no magnetic order. Its competing phases and elements may have used any of our builds. Put on one zero, their energies agreed within 0.13 meV per atom in nine of ten, but about one magnetic run in fifty ended in another state."}, "notes": ["The moments are spins alone, and a site's is that within a sphere whose radius is about 0.4 of its atom's shortest bond.", "The values with spin–orbit coupling rest on a further run, with no atom moved and the spins started along c. All the others leave it out.", "r²SCAN puts Eu's filled 4f levels too high, which narrows the gap of a compound of divalent Eu or closes it, and its volume can be 5% too small. It also binds trivalent Eu too weakly, by about 0.6 eV for each Eu atom beyond its usual error, in our test against measurement.", "r²SCAN can choose the wrong magnetic order in a metal."], "caution": "Some of these results are doubtful; see the notes after them.", "structure": {"cell": {"a": 7.914, "c": 20.798}, "sites": [["Eu", "6b", 0, 0, 0], ["Ir", "18e", 0.3168, 0, 0.25], ["Ge", "6a", 0, 0, 0.25], ["Ge", "36f", 0.014, 0.2082, 0.1361]], "relaxed_in": "r²SCAN", "starting_structure": "a calculated one from the Materials Project"}, "values": {"magnetic_order": "antiferromagnetic", "kind_of_order_is_decided_in_this_method": true, "net_moment_μB_per_formula_unit": 0.0, "site_moments_μB": {"Eu": [6.65, -6.65]}, "with_spin_orbit": {"sizes_of_spin_moments_μB": {"Eu": 6.62}}, "without_it_on_the_same_k_points": {"sizes_of_spin_moments_μB": {"Eu": 6.65}}, "list_of_orders": [{"order": "the ground state's order (spins opposed in all of the Eu–Eu pairs at 5.74 Å)", "energy_meV_per_magnetic_atom": -11.7}, {"order": "spins opposed in 2/3 of the Eu–Eu pairs at 5.74 Å", "energy_meV_per_magnetic_atom": -9.8}, {"order": "spins opposed in half of the Eu–Eu pairs at 5.74 Å", "energy_meV_per_magnetic_atom": -6.8}, {"order": "spins opposed in 1/3 of the Eu–Eu pairs at 5.74 Å", "energy_meV_per_magnetic_atom": -6.4}, {"order": "parallel spins", "energy_meV_per_magnetic_atom": 0}]}, "ground_state": {"method": "r²SCAN", "program": "dft", "energy_above_hull_meV_per_atom": 0}, "notes_on_the_results": {"notes": ["By their coarse meshes of k-points, the list's energies can be several meV off.", "Spins are opposed in all of the Eu–Eu pairs at 5.74 Å and in none at 7.91 Å. The spins form alternating (001) layers, 3.5 Å apart.", "This is the lowest state found from five collinear starts. The list's distances and energies, per Eu, are from rougher runs with fewer k-points, on the structure relaxed from parallel spins. With the full k-points, and relaxed only where that promised a gain, this state lies 9.4 meV per Eu below parallel spins. Relaxing this order promised next to no gain, so its structure is the one to which the parallel start relaxed."]}}